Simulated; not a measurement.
{"formula": "Bi3SbTe6", "space_group": "R-3m", "property": "a dopant's or impurity's charge states, levels and formation energy", "of": {"defect": "Sn on Te's site", "site": ["Te", "6c", 0, 0, 0.2124]}, "series": ["Guests on Te's site in Bi3SbTe6 (R-3m)", "Sn on Te's site in different crystals"], "results": {"r²SCAN+rVV10": {"method": {"name": "r²SCAN+rVV10 supercell at one k-point, searched from several starting structures in PBEsol, corrected for its size, and set against HSE06's band edges, with the energies of the states that are stable or nearly so from a larger supercell of 120 atoms at four k-points", "program": "VASP 6.6.1 for the supercells and the alignment of the band edges, and our DFT code for the host's permittivities, gap in HSE06 and competing phases, with our own scripts for the search, the relaxations and the size correction", "known_error": "As it's run here, against 16 measured levels of s and p elements on a site (12 in Si or Ge), this method was 0.09 eV off on average, or 7% of the gap (34% at worst), where guessing mid-gap is 31% off. That passed our mark. It gave no value for 2 more. For impurities of all sorts it missed our pass mark in Ge, since it lacked over a fifth of the levels and it often mistook the change from one guest to another: 29 levels were 24% of the gap off on average, and mostly too high. The tests of the method as it's run here weren't blind: the calculation, and our rules for which values count, were refined after results on those cases had been seen, though nothing was fitted to them. Formation energies were checked only for 8 interstitial 3d metals in Si, and were 0.43 eV (16%) from measured ones on average, and mostly too low.", "formation_energies": "They are VASP's, all shifted by under 0.01 eV, which is our DFT code's difference from it on single points at a charge of −2, each with its own elements. That is because VASP's PAW files here are lighter."}, "values": {"host_band_gap_in_HSE06_eV": 0.7, "stable_charges": [4, 0, -2], "further_charges_may_be_stable": true, "transition_levels": [{"charges": "+4/0", "above_valence_band_eV": 0.2, "below_conduction_band_eV": 0.5}, {"charges": "0/-2", "above_valence_band_eV": 0.26, "below_conduction_band_eV": 0.44}], "formation_energy_with_fermi_level_at_valence_band_top_eV": {"+4": 0.89, "+3": 1.19, "+2": 1.33, "+1": 1.76, "0": 1.67, "-1": 2.11, "-2": 2.2}, "formation_energy_with_fermi_level_in_mid_gap_eV": 1.5, "growth_for_these_energies": {"favours_the_defect": "most", "chemical_potentials_from_elements_at_0_K_eV": {"Sn": -0.35, "Te": -0.22}, "in_equilibrium_with": ["elemental Sb", "solid Sb₂Te₃ from the Materials Project", "solid Bi₂Te₃ from the Materials Project", "solid Bi₂Sn₂Te₅ from OQMD"]}, "capture_of_a_carrier": {"check_of_the_relaxation_energy": {"method": "r²SCAN+rVV10 in VASP, on its own structures, corrected for each cell's size", "in_the_first_supercell_at_one_k_point_eV": 0.12}, "charge_before": 4, "captures": "electron", "zero_phonon_line_eV": 0.4, "relaxation_energy_eV": 0.12, "mean_phonon_energy_meV": 10, "huang_rhys_factor": 11.9, "classical_barrier_to_nonradiative_capture_eV": 0.16, "emission_peak_if_radiative_eV": 0.28, "emission_width_at_300_K_eV": 0.19}}, "bader_charges": {"method": "Bader's partition of r²SCAN+rVV10's density in our DFT code, on VASP's structures and spins, in units of e. They are usually much smaller than formal charges.", "by_the_cell's_charge": {"+4": {"guest": 0.61, "atom_that_it_replaces": -0.43, "nearest_neighbours": [{"element": "Te", "count": 3, "mean_charge": -0.43, "in_the_perfect_crystal": -0.39}]}, "0": {"atom_that_it_replaces": -0.43, "nearest_neighbours": [{"element": "Bi", "count": 2, "in_the_perfect_crystal": 0.75}, {"element": "Te", "count": 3, "in_the_perfect_crystal": -0.39}]}, "−2": {"guest": 0.09, "atom_that_it_replaces": -0.43, "nearest_neighbours": [{"element": "Bi", "count": 3, "in_the_perfect_crystal": 0.75}, {"element": "Te", "count": 3, "in_the_perfect_crystal": -0.39}]}}}, "second_code": {"method": "Our DFT code repeated the stable states in r²SCAN+rVV10 as single points on VASP's structures and spins, with its own PAW files and its own energies of the elements. It then searched each for a lower electronic state, with the spin free and the atoms held. The structures, the band edges, any change in a larger supercell and any hydrogen-like estimate are taken from the first calculation, so those aren't checked.", "levels_above_valence_band": {"(+4/0)": {"VASP_eV": 0.2, "dft_eV": 0.2, "difference_as_percent_of_the_gap": 1.4}, "(0/−2)": {"VASP_eV": 0.26, "dft_eV": 0.28, "difference_as_percent_of_the_gap": 1.9}}, "formation_energy_from_the_elements_in_mid_gap": {"VASP_eV": 1.36, "dft_eV": 1.36, "difference_as_percent": 0.1}, "search_by_charge": {"+4": "It found no state more than 0.05 eV lower.", "0": "It found no state more than 0.05 eV lower.", "−2": "It found no state more than 0.05 eV lower."}}}, "HSE06": {"method": {"name": "HSE06 supercell at one k-point, with the atoms relaxed from where r²SCAN+rVV10 left them after a search in PBEsol, and corrected for its size, with r²SCAN+rVV10's changes of energy in a larger supercell of 120 atoms at four k-points", "program": "Our DFT code, after the semilocal runs in VASP 6.6.1, with our own scripts for the search, the relaxations and the size correction", "known_error": "As it's run here, against 18 measured levels of s and p elements on a site (13 in Si or Ge), this method was 0.08 eV off on average, or 9% of the gap (36% at worst), and mostly too high, where guessing mid-gap is 32% off. That passed our mark. For impurities of all sorts it missed our pass mark in Ge, since it lacked over a fifth of the levels and it often mistook the change from one guest to another: 30 levels were 24% of the gap off on average, and mostly too high. The tests of the method as it's run here weren't blind: the calculation, and our rules for which values count, were refined after results on those cases had been seen, though nothing was fitted to them."}, "values": {"host_band_gap_eV": 0.72, "stable_charges": [4, 0, -2], "further_charges_may_be_stable": true, "transition_levels": [{"charges": "+4/0", "below_conduction_band_eV": 0.47}, {"charges": "0/-2", "above_valence_band_eV": 0.31, "below_conduction_band_eV": 0.41}]}}, "DD-RSH-CAM": {"method": {"name": "DD-RSH-CAM supercell at one k-point, with the atoms relaxed from where r²SCAN+rVV10 left them after a search in PBEsol, and corrected for its size, with r²SCAN+rVV10's changes of energy in a larger supercell of 120 atoms at four k-points", "program": "Our DFT code, after the semilocal runs in VASP 6.6.1, with our own scripts for the search, the relaxations and the size correction", "known_error": "As it's run here, against 16 measured levels of s and p elements on a site (13 in Si or Ge), this method was 0.10 eV off on average, or 10% of the gap (42% at worst), and mostly too high, where guessing mid-gap is 31% off. That passed our mark. It gave no value for 2 more. For impurities of all sorts it missed our pass mark in Ge, since it lacked over a fifth of the levels and it often mistook the change from one guest to another: 30 levels were 23% of the gap off on average, and mostly too high. The tests of the method as it's run here weren't blind: the calculation, and our rules for which values count, were refined after results on those cases had been seen, though nothing was fitted to them."}, "values": {"host_band_gap_eV": 0.56, "stable_charges": [4, 0, -2], "further_charges_may_be_stable": true, "transition_levels": [{"charges": "+4/0", "above_valence_band_eV": 0.11, "below_conduction_band_eV": 0.45}, {"charges": "0/-2", "above_valence_band_eV": 0.18, "below_conduction_band_eV": 0.38}]}}}, "formation_energy_from_the_elements_in_mid_gap": {"about": "The guest comes from its element at 0 K, and any atom that it replaces returns to its own, so no compound limits their chemical potentials. The Fermi level is in the middle of HSE06's gap, and each method has its own lowest charge there. The elements have r²SCAN's structures and magnetic orders in each method, but for weak moments and moves worth under 0.05 eV, and any change that r²SCAN found in a larger supercell is added in each. Unless it's noted otherwise, the r²SCAN and rev-vdW-DF2 values are VASP's, shifted by our DFT code's difference from it on single points in r²SCAN. The HSE06 value comes from the same code and supercells as its levels, with no dispersion forces. The rev-vdW-DF2 value comes from single points in VASP on r²SCAN's structures and spins, at each charge within 0.5 eV of the lowest in r²SCAN. HSE06's and rev-vdW-DF2's formation energies haven't been checked against measurements.", "r²SCAN+rVV10": {"program": "VASP, shifted towards our DFT code", "charge": -2, "energy_eV": 1.36}, "HSE06": {"program": "our DFT code", "charge": -2, "energy_eV": 1.35, "by_charge_with_fermi_level_at_valence_band_top_eV": {"+4": 0.46, "0": 1.45, "−2": 2.07}}, "rev-vdW-DF2": {"program": "VASP, shifted towards our DFT code", "charge": -2, "energy_eV": 1.1}, "agreement": {"on_the_sign": "they agree", "spread_eV": 0.26, "spread_as_percent_of_the_mean_size": 20}}, "explaining_quantities": {"about": "These are for the first supercell, and the charges that came out stable, except those whose energy is only an estimate. Each functional relaxes from the last one's structure, and stops once it's predicted to gain under 8 meV more (16 in r²SCAN, after its first step), so distances may be a few hundredths of an Å off its own minimum, or still the last one's. One k-point can split bonds that should be equal, by as much as 6% for a soft centre in a narrow gap, and so a splitting of that size doesn't show a real distortion. A guest's move off its site may be false too. Orbitals are Kohn–Sham ones at the supercell's one k-point, which misses the band edges, and count from that functional's own valence-band top with no correction for the cell's charge, so they aren't transition levels. The nearest atoms needn't all be bonded.", "host_band_edges_on_r²SCAN+rVV10's_structure_with_the_mean_potentials_aligned": {"r²SCAN+rVV10": {"valence_band_top_eV": 0.0, "conduction_band_bottom_eV": 0.53}, "HSE06": {"valence_band_top_eV": -0.16, "conduction_band_bottom_eV": 0.54}}, "host_static_permittivity_in_r²SCAN_principal_values": [25.4, 127.7, 127.7], "r²SCAN+rVV10": {"moments_and_shares": "within VASP's atomic spheres", "nearest_atoms_of_the_replaced_atom_Å": {"Bi": [3.07, 3.07, 3.08]}, "by_charge": {"+4": {"nearest_atoms_Å": {"Te": [2.94, 2.94, 2.96]}, "guest_off_its_site_Å": 1.23, "largest_move_of_a_host_atom_Å": 0.28, "the_cell's_moment_μB": 0, "highest_filled_orbital": {"eV": -0.41, "percent_on_the_guest": 1}, "lowest_empty_orbital": {"eV": 0.38, "percent_on_the_guest": 8}}, "0": {"nearest_atoms_Å": {"Te": [2.98, 3.38, 3.39], "Bi": [3.18, 3.18]}, "guest_off_its_site_Å": 0.75, "largest_move_of_a_host_atom_Å": 0.34, "the_cell's_moment_μB": 0, "highest_filled_orbital": {"eV": -0.08, "percent_on_the_guest": 14}, "lowest_empty_orbital": {"percent_on_the_guest": 10}}, "-2": {"no_atom_moved_in_this_functional": true, "nearest_atoms_Å": {"Bi": [3.08, 3.08, 3.08], "Te": [3.42, 3.45, 3.45]}, "guest_off_its_site_Å": 0.48, "largest_move_of_a_host_atom_Å": 0.3, "the_cell's_moment_μB": 0, "highest_filled_orbital": {"eV": -0.06, "percent_on_the_guest": 14}, "lowest_empty_orbital": {"eV": 0.99, "percent_on_the_guest": 1}}}}, "HSE06": {"moments_and_shares": "Hirshfeld's and Voronoi's, in our DFT code", "nearest_atoms_of_the_replaced_atom_Å": {"Bi": [3.06, 3.06, 3.06]}, "by_charge": {"+4": {"nearest_atoms_Å": {"Te": [2.93, 2.92, 2.95]}, "guest_off_its_site_Å": 1.31, "largest_move_of_a_host_atom_Å": 0.29, "the_cell's_moment_μB": 0, "highest_filled_orbital": {"eV": -0.38, "percent_on_the_guest": 1}, "lowest_empty_orbital": {"eV": 0.73, "percent_on_the_guest": 8}}, "0": {"nearest_atoms_Å": {"Te": [2.94, 3.43, 3.43], "Bi": [3.17, 3.18]}, "guest_off_its_site_Å": 0.76, "largest_move_of_a_host_atom_Å": 0.35, "the_cell's_moment_μB": 0, "highest_filled_orbital": {"eV": -0.02, "percent_on_the_guest": 15}, "lowest_empty_orbital": {"eV": 0.79, "percent_on_the_guest": 10}}, "-2": {"nearest_atoms_Å": {"Bi": [3.06, 3.06, 3.07], "Te": [3.5, 3.5, 3.5]}, "guest_off_its_site_Å": 0.48, "largest_move_of_a_host_atom_Å": 0.31, "the_cell's_moment_μB": 0, "highest_filled_orbital": {"eV": -0.02, "percent_on_the_guest": 13}, "lowest_empty_orbital": {"eV": 1.27, "percent_on_the_guest": 1}}}}, "DD-RSH-CAM": {"moments_and_shares": "Hirshfeld's and Voronoi's, in our DFT code", "nearest_atoms_of_the_replaced_atom_Å": {"Bi": [3.07, 3.07, 3.07]}, "by_charge": {"+4": {"nearest_atoms_Å": {"Te": [2.93, 2.93, 2.95]}, "guest_off_its_site_Å": 1.26, "largest_move_of_a_host_atom_Å": 0.28, "the_cell's_moment_μB": 0, "highest_filled_orbital": {"eV": -0.43, "percent_on_the_guest": 1}, "lowest_empty_orbital": {"eV": 0.51, "percent_on_the_guest": 8}}, "0": {"nearest_atoms_Å": {"Te": [2.97, 3.4, 3.4], "Bi": [3.18, 3.19]}, "guest_off_its_site_Å": 0.74, "largest_move_of_a_host_atom_Å": 0.33, "the_cell's_moment_μB": 0, "highest_filled_orbital": {"eV": -0.09, "percent_on_the_guest": 14}, "lowest_empty_orbital": {"eV": 0.54, "percent_on_the_guest": 11}}, "-2": {"nearest_atoms_Å": {"Bi": [3.08, 3.08, 3.08], "Te": [3.46, 3.47, 3.47]}, "guest_off_its_site_Å": 0.48, "largest_move_of_a_host_atom_Å": 0.3, "the_cell's_moment_μB": 0, "highest_filled_orbital": {"eV": -0.08, "percent_on_the_guest": 12}, "lowest_empty_orbital": {"eV": 1.08, "percent_on_the_guest": 1}}}}}, "structure": {"host": {"relaxed_in": "r²SCAN+rVV10", "relaxed_by": "our DFT code", "cell": {"a": 8.738, "c": 31.27}, "sites": [["Bi", "18h", 0.1658, 0.8342, 0.7317], ["Sb", "6c", 0, 0, 0.3973], ["Te", "3a", 0, 0, 0], ["Te", "6c", 0, 0, 0.2124], ["Te", "9e", 0.5, 0, 0], ["Te", "18h", 0.162, 0.838, 0.5479]], "starting_structure": "an ordered model of a disordered alloy, made by putting other elements into a structure from the Materials Project or the Crystallography Open Database and relaxing it with the learned potential PET-OMat"}, "defect_in_r²SCAN+rVV10": {"supercell_vectors_Å": [[-4.369, -2.523, -10.423], [8.738, 5.045, -10.423], [0.0, -15.135, 0.0]], "the_16_nearest_atoms_from_the_guest_by_charge_Å": {"+4": [["Te", 0.02, 2.51, -1.54], ["Te", 2.18, -1.21, -1.56], ["Te", -2.15, -1.22, -1.63], ["Bi", 0.02, -2.66, 3.14], ["Bi", -2.31, 1.38, 3.15], ["Bi", 2.28, 1.33, -3.26], ["Bi", 2.32, 1.36, 3.22], ["Bi", 0.02, -2.54, -3.38], ["Bi", -2.21, 1.31, -3.37], ["Te", -2.2, -3.69, 1.32], ["Te", -4.31, -0.02, 1.33], ["Te", 2.23, -3.71, 1.3], ["Te", 4.36, -0.01, 1.3], ["Te", -2.11, 3.82, 1.3], ["Te", 2.16, 3.8, 1.3], ["Te", 0.0, -4.99, -1.51]], "0": [["Te", -1.98, -1.14, -1.91], ["Bi", -1.9, 1.29, 2.2], ["Bi", 0.16, -2.28, 2.21], ["Te", 0.13, 2.66, -2.08], ["Te", 2.37, -1.22, -2.09], ["Bi", 2.45, 1.42, 2.74], ["Te", -2.12, -3.71, 0.79], ["Te", -4.28, 0.02, 0.78], ["Te", 2.37, -3.69, 0.78], ["Te", -2.01, 3.91, 0.77], ["Bi", 0.12, -2.51, -3.77], ["Bi", -2.12, 1.37, -3.77], ["Te", 4.46, 0.01, 0.84], ["Te", 2.24, 3.86, 0.84], ["Bi", 2.37, 1.37, -3.72], ["Te", -2.04, -1.17, 4.61]], "-2": [["Bi", 0.03, -2.33, 2.01], ["Bi", -2.0, 1.2, 2.01], ["Bi", 2.03, 1.17, 2.0], ["Te", -2.18, -1.26, -2.31], ["Te", 2.22, -1.28, -2.31], ["Te", 0.0, 2.56, -2.31], ["Te", 2.12, 3.82, 0.53], ["Te", 4.37, -0.08, 0.53], ["Te", -2.24, -3.75, 0.52], ["Te", 2.25, -3.75, 0.52], ["Te", -4.37, -0.07, 0.52], ["Te", -2.13, 3.82, 0.52], ["Bi", 2.11, 1.22, -4.1], ["Bi", -2.21, 1.26, -4.08], ["Bi", -0.02, -2.55, -4.09], ["Te", 2.17, -1.24, 4.3]]}}}, "notes": {"on all the methods": ["Charges from +4 to −4 were calculated, in a supercell of 60 atoms whose images lie 11.6 Å apart. There, at one mean-value k-point, away from Γ, VASP relaxed 206 defect structures with PBEsol, and then, with r²SCAN+rVV10, the best at each charge that the defect held. A relaxation stops, often at its first step in the second functional, once it is predicted to gain under 4 meV more in the first or 8 meV in the second (16 after its first step), and that gain is counted. One that runs out of steps may have up to 50 meV left. The size correction (after Kumagai and Oba) uses a static permittivity of 25 to 128 by axis. Of the structures in PBEsol, 52 began from random distortions on the reported site, at charges of +4, +3, +2, +1, 0, −1 and −2. Where PBEsol left other forms near the best there, the lowest few were relaxed in r²SCAN+rVV10 too. Last, ten in PBEsol began from the best structure of a nearby charge. That stage, with its finds carried to nearby charges, lowered the first supercell's own state by 0.06 eV at +2 and 0.08 eV at 0. Since the first supercell's size can decide between close structures, two more of them, at a charge of +4, were relaxed in r²SCAN+rVV10 in a larger one too. No clearly lower state came of that. Each of three sites of Te had its own search through the charges. The numbers here are for the site Te2, on which the defect costs least in r²SCAN+rVV10, to within 0.05 eV, at a charge of +4. Of the four sites that Te has, only three were calculated.", "That near the valence-band top, and at so high a charge, (+4/0) may not lie in the gap at all, given the error of the correction for the cell's size.", "The levels on the other sites are only for information, and are from r²SCAN+rVV10's energies in the first supercell, counted from HSE06's valence-band top. On Te3 it costs 0.14 eV more in mid-gap, and has (+4/−2) at 0.13 eV. On Te1 it costs 0.27 eV more in mid-gap, and has (+4/−2) at 0.08 eV.", "Only the nearest neighbours are listed, so longer bonds may be left out.", "An element's sites are numbered in the order in which the structure lists them.", "Every value leaves out spin–orbit coupling, which in r²SCAN+rVV10 narrows the host's gap by 0.46 eV (84%).", "The host was relaxed with its symmetry kept. On a coarser k-mesh that both codes took, VASP's gap with the supercell's PAW files differs from our DFT code's in HSE06 by −0.063 eV (−9.0%), and in DD-RSH-CAM by −0.051 eV (−9.0%). The conduction-band bottom is set by our DFT code's gap, so depths below it from VASP's cells would change by as much against VASP's own.", "DD-RSH-CAM's share of exact exchange comes from the electronic permittivity in r²SCAN, and wasn't made self-consistent. Fitted to the screening in the random-phase approximation on r²SCAN's bands, its inverse range is 1.16 Å⁻¹.", "Spin–orbit coupling closes the host's gap in r²SCAN, or nearly does, and may invert its bands, so that gap's change may understate how far the edges move.", "The search can still miss a lower structure. In 91 settled defects of a random sample, twelve further random starting structures at each charge that they held lowered the least energy at some Fermi level by over 0.1 eV in 11, in r²SCAN's first supercell. The median of those falls was 0.4 eV (17% of the gap), and the largest 1.9 eV. Counting unstable charges too, 27 of 424 states fell by over 0.1 eV. This record's values include no such further random structures.", "At a charge of +2 and 0, the stage with random starts replaced the search's earlier state, for a gain of under 0.5 eV. That earlier state didn't go on to any larger supercell or hybrid, where it could be the lower. ", "To scale any error here, 0.1 eV is 14% of this crystal's gap in HSE06. The tests and other runs of ours that the methods' notes cite mostly used earlier builds of the programs."], "on r²SCAN+rVV10": ["Aligned by the mean electrostatic potential, HSE06's valence-band top lies 0.16 eV below r²SCAN+rVV10's, and its conduction-band bottom level with r²SCAN+rVV10's, whose gap is 0.53 eV with the supercell's settings. Unless it is said below, a deep level stays put while those edges move, so its depth changes by that edge's shift.", "With r²SCAN+rVV10, VASP also relaxed the states that are stable or nearly so in a larger supercell, of 120 atoms whose images lie 16.9 Å apart, and corrected them likewise. That changed their energies by +0.01 eV at +4, −0.04 eV at +3, −0.06 eV at +2, −0.05 eV at +1, −0.08 eV at 0, +0.04 eV at −1 and +0.11 eV at −2. In that cell they and the perfect crystal were last relaxed with four k-points in place of one, which by itself changed their energies by up to 0.13 eV, except that a state with a trapped or a widely spread carrier kept one, and takes that change from a state without it. The results include those changes, while the structures and the relaxation that follows a capture are the first cell's. Any other charge takes the change of the nearest one that was repeated. Counting from the valence-band top, the first cell alone gave (+4/−2) at 0.20 eV. A still larger cell might move the formation energy by up to as much again, either way.", "The level (+4/0) takes more than one electron at once (negative U), and there the charge +3 lies 0.10 eV higher, +2 lies 0.05 eV higher and +1 lies 0.28 eV higher. The level (0/−2) takes more than one electron at once (negative U), and there the charge −1 lies 0.17 eV higher.", "At a charge of −2, it has 3 Bi at 3.08 Å and 3 Te at 3.42 to 3.45 Å, where Te had 3 Bi at 3.06 Å, and lies 0.5 Å off the site. At a charge of 0, it has 3 Te at 2.98 to 3.39 Å and 2 Bi at 3.18 Å, where Te had 3 Bi at 3.06 Å (of which 1 Bi is now 3.94 Å away), and lies 0.7 Å off the site. At a charge of +4, it has 3 Te at 2.95 Å, where Te had 3 Bi at 3.06 Å (of which 3 Bi are now 4.12 to 4.20 Å away), and lies 1.2 Å off the site.", "At a charge of +2 it or the atoms near it can rearrange, but the best such structure that was found misses being stable by 0.05 eV where it comes nearest: it has 3 Te at 2.96 to 3.20 Å and 1 Bi at 3.41 Å, where Te had 3 Bi at 3.06 Å (of which 2 Bi are now 4.14 Å away), and lies 1.1 Å off the site.", "These energies put the crystal 1 meV per atom above its competing phases of other formulas, which is within the functional's error, so it is taken as level with them, which narrows the chemical potentials' range or fixes them.", "At a charge of +4 the defect can capture an electron from the conduction-band bottom, which frees 0.40 eV. The atoms then move, by 5.3 amu^½ Å in mass-weighted distance, and give 0.12 eV to phonons, so the emission peaks at 0.28 eV. By the forces that set off that motion, the phonons' mean energy is 10 meV, and so the Huang–Rhys factor is 12. That makes the band 0.08 eV wide at half its height in the cold, and 0.19 eV at 300 K. The two states' parabolas cross 0.16 eV up, which is the classical barrier to capture without light. Any error in HSE06's gap passes into these energies. This capture is at the level (+4/+3), 0.30 eV above the valence-band top and 0.40 eV below the conduction-band bottom. That isn't among the levels above, since the state at a charge of +3 misses being stable by 0.10 eV where it comes nearest. In that state, with one unpaired electron, it has 3 Te at 2.96 to 3.02 Å, where Te had 3 Bi at 3.06 Å (of which 3 Bi are now 3.81 to 4.18 Å away), and lies 1.2 Å off the site. Stiff modes rule the phonons' mean energy, so the Huang–Rhys factor is a lower bound. In our tests of an earlier version of this method in GaN, emission peaks were 0.15 to 0.9 eV too low, or 4 to 26% of its gap.", "The chemical potentials rest on energies at 0 K in r²SCAN+rVV10, by our DFT code, of the elements, the host and any competing phases, each relaxed within its symmetry and searched for lower magnetic states in small cells. Those phases were picked from lists of known and predicted crystals by earlier calculations and learned potentials' estimates, so one may have been missed. Unmeasured cells that seem to be only the host with a little of the guest weren't counted.", "The potentials depend on a compound of which our lists have no measured structure. If it isn't really so stable, the defect would usually cost less."], "on HSE06": ["Our DFT code then relaxed the perfect cell and nine of the defect's structures in HSE06, on the same lattice but without dispersion forces. The perfect cell's atoms moved by up to 0.04 Å, which gained 0.05 eV, and the defect's structures were given the same moves beforehand. The valence-band top and the gap of 0.72 eV are HSE06's by our DFT code for the crystal's own cell, whose atoms were relaxed likewise, but on a k-mesh and with its symmetry kept. That widened the gap by 0.02 eV.", "At each structure's end our DFT code searched for a lower electronic state, with the net spin free. The atoms were held in that search, so it can miss a state that is lower only once they have moved. For the states that count it found none more than 0.03 eV lower.", "With r²SCAN+rVV10, VASP also relaxed the states that are stable or nearly so in a larger supercell, of 120 atoms whose images lie 16.9 Å apart, and corrected them likewise. That changed their energies by +0.01 eV at +4, −0.04 eV at +3, −0.06 eV at +2, −0.05 eV at +1, −0.08 eV at 0, +0.04 eV at −1 and +0.11 eV at −2. In that cell they and the perfect crystal were last relaxed with four k-points in place of one, which by itself changed their energies by up to 0.13 eV, except that a state with a trapped or a widely spread carrier kept one, and takes that change from a state without it. HSE06 wasn't run in that cell, and its energies at those charges are given the same changes. Any other charge takes the change of the nearest one that was repeated.", "As the Fermi level rises through the gap, the defect's charge goes from +4 to 0, then −2. (+4/0) lies 0.25 eV above the valence-band top and 0.47 eV below the conduction-band bottom. It takes more than one electron at once (negative U), and there the charge +3 lies 0.14 eV higher, +2 lies 0.03 eV higher and +1 lies 0.17 eV higher. (0/−2) lies 0.31 eV above the valence-band top and 0.41 eV below the conduction-band bottom. It takes more than one electron at once, but there the charge −1 lies 0.09 eV higher, so near that a negative U isn't shown.", "Counting from the valence-band top, the study from r²SCAN+rVV10's energies, in HSE06's gap of 0.70 eV on r²SCAN's structure, has (+4/0) at 0.19 eV; (0/−2) at 0.26 eV.", "At a charge of −2, it has 3 Bi at 3.06 Å and 3 Te at 3.50 Å, where Te had 3 Bi at 3.04 Å, and lies 0.5 Å off the site. At a charge of 0, it has 3 Te at 2.94 to 3.43 Å and 2 Bi at 3.17 Å, where Te had 3 Bi at 3.04 Å (of which 1 Bi is now 3.94 Å away), and lies 0.8 Å off the site. At a charge of +4, it has 3 Te at 2.93 Å, where Te had 3 Bi at 3.04 Å (of which 3 Bi are now 4.18 to 4.25 Å away), and lies 1.3 Å off the site.", "At a charge of +2 it can rearrange, but the best such structure that was found misses being stable by 0.03 eV where it comes nearest: it has 3 Te at 2.94 to 3.32 Å and 1 Bi at 3.28 Å, where Te had 3 Bi at 3.04 Å (of which 2 Bi are now 4.11 Å away), and lies 1.1 Å off the site.", "The defect's own relaxation in HSE06 gained 0.06 eV at +4, 0.06 eV at +3, 0.09 eV at +2, 0.05 eV at +1, 0.04 eV at 0, 0.01 eV at −1 and 0.01 eV at −2.", "The following capture's numbers are only for information, and aren't settled, since one of its two states isn't counted as stable. At a charge of +3 the defect can capture a hole from the valence-band top, which frees 0.39 eV. The atoms then move, by 5.7 amu^½ Å in mass-weighted distance, and give 0.25 eV to phonons, so the emission peaks at 0.15 eV. Of that relaxation, 0.05 eV is the correction for the cell's size, mostly for the ions' polarisation beyond it. The motion and its forces are only those within the cell. By the forces that set off that motion, the phonons' mean energy is 10 meV, and so the Huang–Rhys factor is 25. That makes the band 0.12 eV wide at half its height in the cold, and 0.27 eV at 300 K. The two states' parabolas cross 0.02 eV up, which is the classical barrier to capture without light. Any error in HSE06's gap passes into these energies. This capture is at the level (+4/+3), 0.39 eV above the valence-band top and 0.33 eV below the conduction-band bottom. That isn't among the levels above, since the state at a charge of +3 misses being stable by 0.14 eV where it comes nearest. In that state, with one unpaired electron, it has 3 Te at 2.93 to 3.02 Å, where Te had 3 Bi at 3.04 Å (of which 3 Bi are now 3.83 to 4.24 Å away), and lies 1.3 Å off the site."], "on DD-RSH-CAM": ["Our DFT code then relaxed the perfect cell and nine of the defect's structures in DD-RSH-CAM, on the same lattice but without dispersion forces. The perfect cell's atoms moved by up to 0.02 Å, which gained 0.01 eV, and the defect's structures were given the same moves beforehand. The valence-band top and the gap of 0.56 eV are DD-RSH-CAM's by our DFT code for the crystal's own cell, whose atoms were relaxed likewise, but on a k-mesh and with its symmetry kept. That hardly changed the gap. DD-RSH-CAM's share of exact exchange falls from 100% at short range to 4% at long range, which is the inverse of the crystal's electronic permittivity, and is half way between at 0.4 Å.", "At each structure's end our DFT code searched for a lower electronic state, with the net spin free. The atoms were held in that search, so it can miss a state that is lower only once they have moved. For the states that count it found none more than 0.03 eV lower.", "With r²SCAN+rVV10, VASP also relaxed the states that are stable or nearly so in a larger supercell, of 120 atoms whose images lie 16.9 Å apart, and corrected them likewise. That changed their energies by +0.01 eV at +4, −0.04 eV at +3, −0.06 eV at +2, −0.05 eV at +1, −0.08 eV at 0, +0.04 eV at −1 and +0.11 eV at −2. In that cell they and the perfect crystal were last relaxed with four k-points in place of one, which by itself changed their energies by up to 0.13 eV, except that a state with a trapped or a widely spread carrier kept one, and takes that change from a state without it. DD-RSH-CAM wasn't run in that cell, and its energies at those charges are given the same changes. Any other charge takes the change of the nearest one that was repeated.", "As the Fermi level rises through the gap, the defect's charge goes from +4 to 0, then −2. (+4/0) lies 0.11 eV above the valence-band top and 0.45 eV below the conduction-band bottom. It takes more than one electron at once (negative U), and there the charge +3 lies 0.11 eV higher, +2 lies 0.04 eV higher and +1 lies 0.14 eV higher. (0/−2) lies 0.18 eV above the valence-band top and 0.38 eV below the conduction-band bottom. It takes more than one electron at once, but there the charge −1 lies 0.05 eV higher, so near that a negative U isn't shown.", "Counting from the valence-band top, the study from r²SCAN+rVV10's energies, in HSE06's gap of 0.7 eV, has (+4/0) at 0.19 eV; (0/−2) at 0.26 eV. That puts (+4/0) 0.50 eV and (0/−2) 0.44 eV below HSE06's conduction-band bottom.", "At a charge of −2, it has 3 Bi at 3.08 Å and 3 Te at 3.46 Å, where Te had 3 Bi at 3.05 Å, and lies 0.5 Å off the site. At a charge of 0, it has 3 Te at 2.97 to 3.40 Å and 2 Bi at 3.18 Å, where Te had 3 Bi at 3.05 Å (of which 1 Bi is now 3.93 Å away), and lies 0.7 Å off the site. At a charge of +4, it has 3 Te at 2.94 Å, where Te had 3 Bi at 3.05 Å (of which 3 Bi are now 4.15 to 4.21 Å away), and lies 1.3 Å off the site.", "At a charge of +2 it can rearrange, but the best such structure that was found misses being stable by 0.04 eV where it comes nearest: it has 3 Te at 2.96 to 3.22 Å and 1 Bi at 3.40 Å, where Te had 3 Bi at 3.05 Å (of which 2 Bi are now 4.14 Å away), and lies 1.1 Å off the site.", "The defect's own relaxation in DD-RSH-CAM gained 0.02 eV at +4, 0.02 eV at +3, 0.02 eV at +2, 0.02 eV at +1, 0.01 eV at 0, 0.01 eV at −1 and 0.01 eV at −2.", "The following capture's numbers are only for information, and aren't settled, since one of its two states isn't counted as stable. At a charge of 0 the defect can capture an electron from the conduction-band bottom, which frees 0.32 eV. The atoms then move, by 11.4 amu^½ Å in mass-weighted distance, and give 0.42 eV to phonons, which is more than that, so it gives off no light. Of that relaxation, 0.03 eV is the correction for the cell's size, mostly for the ions' polarisation beyond it. The motion and its forces are only those within the cell. By the forces that set off that motion, the phonons' mean energy is 8 meV, and so the Huang–Rhys factor is 52. The two states' parabolas cross 0.01 eV up, which is the classical barrier to capture without light. Any error in DD-RSH-CAM's gap passes into these energies. This capture is at the level (0/−1), 0.24 eV above the valence-band top and 0.32 eV below the conduction-band bottom. That isn't among the levels above, since the state at a charge of −1 misses being stable by 0.05 eV where it comes nearest. In that state, with one unpaired electron, it has 3 Bi at 3.07 Å and 3 Te at 3.43 to 3.51 Å, where Te had 3 Bi at 3.05 Å, and lies 0.4 Å off the site."]}, "run_times": ["HSE06 single point, with a search for lower states, in our DFT code (60 atoms): 19 s on one H200.", "HSE06 relaxation, with a search for lower states, in our DFT code (60 atoms): 14 s on one H100.", "HSE06 band edges of the host in our DFT code (20 atoms): 23 s on 16 vCPUs (AMD EPYC).", "HSE06 relaxation of the host's own cell in our DFT code (20 atoms): 63 s on 8 vCPUs (AMD EPYC).", "HSE06 band edges of the host in our DFT code (20 atoms): 155 s on 8 vCPUs (Intel Xeon).", "HSE06 relaxation, with a search for lower states, in our DFT code, 9 runs (60 atoms): 382 to 2,120 s each on 8 vCPUs (AMD EPYC, Intel Xeon).", "DD-RSH-CAM single point, with a search for lower states, in our DFT code, 2 runs (60 atoms): 322 to 474 s each on 8 vCPUs (AMD EPYC, Intel Xeon).", "DD-RSH-CAM relaxation, with a search for lower states, in our DFT code, 11 runs (60 atoms): 309 to 2,209 s each on 8 vCPUs (AMD EPYC, Intel Xeon).", "DD-RSH-CAM band edges of the host in our DFT code (20 atoms): 44 s on 16 vCPUs (AMD EPYC).", "DD-RSH-CAM relaxation of the host's own cell in our DFT code (20 atoms): 223 s on 8 vCPUs (Intel Xeon).", "DD-RSH-CAM band edges of the host in our DFT code (20 atoms): 134 s on 8 vCPUs (Intel Xeon).", "HSE06 single point, with a search for lower states, in our DFT code (60 atoms): 156 s on 8 vCPUs (AMD EPYC).", "HSE06 single point of a reference in our DFT code, 2 runs (2 to 3 atoms): 12 to 22 s each on 8 vCPUs (AMD EPYC).", "r²SCAN+rVV10 single point, with a search for lower states, in our DFT code, 4 runs (60 atoms): 53 to 145 s each on 8 vCPUs (AMD EPYC, Intel Xeon).", "r²SCAN+rVV10 single point of a reference in our DFT code, 2 runs (2 to 3 atoms): 3 to 5 s each on 8 vCPUs (AMD EPYC)."]}